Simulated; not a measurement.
{"property": "capture of carriers at a defect's level", "host": "In₀.₅Ga₀.₅As, with In and Ga in alternate (001) planes (the real alloy is mostly random)", "formula": "InGaAs2", "space_group": "P-4m2", "defect": "a vacancy of In", "symbol": "v_In", "level": "(0/-1)", "series": ["Capture at the levels of v_In in In₀.₅Ga₀.₅As, with In and Ga in alternate (001) planes (the real alloy is mostly random)", "Capture at the (0/-1) level of v_In in In₀.₅Ga₀.₅As, with In and Ga in alternate (001) planes (the real alloy is mostly random), alone and with a neighbouring defect", "Capture at the (0/-1) level of defects on a site of In in In₀.₅Ga₀.₅As, with In and Ga in alternate (001) planes (the real alloy is mostly random)", "Capture at the (0/-1) level of a vacancy on a cation's site, in several hosts"], "method": "Every value is calculated by DFT, and not measured, in our plane-wave PAW DFT code. Each is under its method's name: the screened hybrid HSE06; DD-r²SCAN, which is r²SCAN with a share of 1/ε∞ = 0.086 of unscreened exact exchange; the middle-range hybrid HISS; or plain r²SCAN, whose gap is too narrow. The cell has 216 sites, on r²SCAN's lattice, with one mean-value k-point and smooth cutoffs centred on 300 eV (HSE06 and HISS) and 360 eV (DD-r²SCAN and r²SCAN). The defect's runs and the band edges take large frozen cores for As. Each charge's start came from a search of many sites, shapes and spins in r²SCAN and HSE06, on an earlier build. HSE06 relaxed those starts. To find two states that a downhill path joins, one charge's structure is then given the other charge and relaxed. Each method relaxed both states at those spins, and followed each along the line through the minima, with closed shells kept unpolarised. Lower electronic states were searched for at both minima's structures, and not at the other points. The points take a looser SCF tolerance than the default, which moved a test's energy by under 0.2 meV. Where the carrier leaves its orbital on the defect, the difference of the two curves is extended as a straight line. Levels have Kumagai and Oba's correction (Phys. Rev. B 89, 195205), and count from that method's own band edges. The ions beyond the cell are added, as a second vibration that a point charge displaces, to the relaxation energies, Huang–Rhys factors, light, barriers and cross-sections. Cross-sections follow Alkauskas, Yan and Van de Walle (Phys. Rev. B 90, 075202), on each method's anharmonic curves. All take HSE06's electron–phonon coupling with the bands within 26 meV of the edge, uncorrected for the cell's charge, and a point charge's Sommerfeld factor at HSE06's harmonic mean mass. That analysis is by our own code. There is no spin–orbit coupling, dispersion term, vibrational entropy or narrowing of the gap by vibrations.", "lab_check": {"result": "This kind missed most of the marks that were set before it was compared with measurements. Only its levels passed. The figures are HSE06's, mostly for Si, Ge and GaN, and no gate oxide or silicon nitride was checked.", "levels": "Passed in HSE06 and DD-r²SCAN, and missed in the other two. 55 of 57 were found, and missed by 0.13 eV on average (10% of the gap), and by up to 0.67. DD-r²SCAN's missed by 0.13, HISS's by 0.18 and r²SCAN's by 0.28. Differences within a host missed by 0.14 eV, which is 90% of their mean size, though those over 0.2 eV had the right sign in 93% of pairs. The only three in oxides (Ga₂O₃ and ZnO) were all about 0.4 eV too shallow (34 to 71% of their depth). HSE06's gaps of GaN and AlN are 8% too narrow, and the other hybrids' 5 to 16% too wide. Oxides' gaps may be further off.", "relaxation_energies": "Missed. 20 were too large by 0.17 eV on average (53% of the measured mean), as an offset and not a factor, and the other hybrids' were larger still. In GaN about 0.07 eV of that comes from how the measured ones are defined. Changes within a host were good to 28%, and those over 0.1 eV had the right sign in 96% of pairs. Ten phonon energies were 37% too low, largely as they leave out the ions beyond the cell.", "light": "Missed. All 16 energies were too low, by 0.45 eV on average (17%; DD-r²SCAN's missed by 12% and HISS's by 11%) and by up to 1.3 in ZnO, though changes over 0.2 eV within a host all had the right sign. Ten widths in GaN were within 11% on average, but their order was unreliable.", "cross_sections": "Missed badly. 30 of 44 got a value. The 16 that release under three times their relaxation energy were off by a median factor of 10, and by up to 10⁵. The other 14 were off by a median factor of about 6,000, and by up to 10¹⁰ or more, nearly all too low, as were all 7 at attractive centres.", "barriers": "Missed. The cross-sections' own had a value for only 11, which missed by 0.02 eV on average, or as much as their size. Of the 16 classical barriers on the curves, 8 were under 0.1 eV, and the rest were 0.12 to 2.3 eV. So a high barrier or a small cross-section here doesn't show that the real capture is slow."}, "known_error": "A random sample, of 69 levels of 25 defects, was repeated in HSE06 in a cell about twice as large, at one k-point. In gaps over 2 eV the levels moved by 0.3% of the gap on average, the relaxation energies by 1.5% of their mean and the barriers by 5% of theirs. In narrower gaps those were 1.3%, 7% and 27%, the last mostly in a few cases. Cross-sections typically moved under twofold, but at worst by over 10⁵ (in Ge). By the later, fuller set of those repeats, about one in nine distances between the minima, and one in seven Huang–Rhys factors, moved by 10% or more. Searching 26 crossings in all coordinates changed their barriers by about 20% of their mean, and lowered 5 by over 0.1 eV. In a small cell, VASP's HSE06 repeated 172 sums of the two relaxation energies to 0.3% of their mean in the wider gaps, and to 0.5% in the narrower. In one more it ended in another electronic state, and was 55% higher. A barrier that rests on an extended curve is rough. Searching 61 defects again, with three times the random moves, found a lower state at 7 of their 183 stable charges (4%).", "definitions": "Q is the mass-weighted distance along the straight line from the higher charge's minimum (x = 0) to the lower's (x = 1). A charge's relaxation energy is its energy at the other's structure above its own minimum. Its phonon energy is from the cell's curvature along Q about that minimum, and its Huang–Rhys factor counts the phonons in its relaxation. A barrier on the curves is the least classical energy at which the two states meet, with the carrier at its band's edge. Tunnelling or a crossing off the line can make a real activation energy far lower, and a repulsive centre's field adds to it. Marcus's is (released − λ)²/4λ, for the mean relaxation energy λ, where the two are within twofold. A capture is inverted if it releases more than the final charge's relaxation energy. Light's energies are vertical ones, between the level and that band's edge. They're given where they lie in the gap and both charges keep the carrier on the defect, and don't show that it glows. A width is at half height, for a Gaussian. It takes one vibration along the line for all those in the cell, and so is narrower than they would give wherever soft and stiff ones both take part. A cross-section is for direct capture by many phonons alone, into one final structure, and is the coefficient over √(3kT/m), with the density-of-states mass. It leaves out capture through excited or hydrogen-like states, other vibrations, Auger capture and light, so a real one can be far larger. The carrier is taken to be in its band, though many oxides trap holes by themselves. A host's atom between the sites, with an empty site beside it, has sometimes just swung aside by about 1 Å, with its bonds whole. A small v is a vacancy.", "notes_with_values_in_HSE06_unless_they_name_another_method": ["Some of these results are doubtful; see the notes after them."], "band_gap_eV": {"HSE06": 0.63, "DD-r²SCAN": 0.65, "HISS": 0.95, "r²SCAN": 0.3}, "level_above_valence_band_eV": {"HSE06": 0.02, "DD-r²SCAN": 0.08, "HISS": 0.0}, "distance_between_the_minima_u½Å": {"HSE06": 7.57, "DD-r²SCAN": 4.88, "HISS": 8.77}, "longest_move_of_an_atom_Å": {"HSE06": 0.47, "DD-r²SCAN": 0.41, "HISS": 0.61}, "part_of_each_relaxation_energy_from_ions_beyond_the_cell_eV": 0.02, "states": [{"charge": 0, "net_spin_μB": 1, "structure_in_HSE06": "A 4-fold site of In is empty.", "relaxation_is_a_rough_one_from_an_extended_curve_in": "DD-r²SCAN and HISS", "relaxation_energy_eV": {"DD-r²SCAN": 0.27, "HISS": 0.15}, "phonon_energy_meV": {"HSE06": 7, "DD-r²SCAN": 10, "HISS": 8}, "Huang_Rhys_factor": {"HSE06": 7.6, "DD-r²SCAN": 26.0, "HISS": 17.0}}, {"charge": -1, "net_spin_μB": 2, "structure_in_HSE06": "A 4-fold site of In is empty.", "relaxation_energy_eV": {"HSE06": 0.39, "HISS": 0.56}, "phonon_energy_meV": {"HSE06": 8, "DD-r²SCAN": 12, "HISS": 9}, "Huang_Rhys_factor": {"HSE06": 47.0, "DD-r²SCAN": 26.0, "HISS": 59.0}}], "electron_capture": {"reaction": "v_In(0) + e⁻ → v_In(-1)", "centre": "neutral", "energy_released_eV": {"HSE06": 0.61, "DD-r²SCAN": 0.57, "HISS": 0.94}, "barrier_rests_on_an_extended_curve_in": "DD-r²SCAN and HISS", "barrier_on_the_curves_eV": {"HSE06": 0.03, "DD-r²SCAN": 0.06, "HISS": 0.1}, "Marcus's_barrier_eV": {"DD-r²SCAN": 0.07}, "emitted_light_eV": {"HSE06": 0.22, "DD-r²SCAN": 0.27, "HISS": 0.38}, "its_width_at_0_K_eV": {"HSE06": 0.15, "HISS": 0.16}, "direct_multiphonon_cross_section_at_300_K_cm²": {"HSE06": 3.9e-18}, "in_HSE06": {"coupling_eV_per_u½Å": 0.0014, "coupling_taken_at": "v_In(0)", "Sommerfeld_factor_at_300_K": 1.0, "coefficient_at_300_K_cm³_per_s": 2.3e-10, "cross_section_cm²": {"150 K": 3.1e-18, "450 K": 3.5e-18}, "its_activation_energy_near_300_K_eV": 0.0}}, "hole_capture": {"reaction": "v_In(-1) + h⁺ → v_In(0)", "centre": "attractive", "energy_released_eV": {"HSE06": 0.02, "DD-r²SCAN": 0.08, "HISS": 0.0}, "barrier_rests_on_an_extended_curve_in": "DD-r²SCAN and HISS", "barrier_on_the_curves_eV": {"HSE06": 0.02, "DD-r²SCAN": 0.04, "HISS": 0.06}, "Marcus's_barrier_eV": {"DD-r²SCAN": 0.04}, "absorbed_light_that_frees_the_carrier_eV": {"HSE06": 0.41, "DD-r²SCAN": 0.38, "HISS": 0.56}, "doubts_on_the_cross_section": "A value over 9.6e-14 cm² passes what s-wave scattering allows at 300 K, so it only shows that the capture is very fast.", "direct_multiphonon_cross_section_at_300_K_cm²": {"HSE06": 1e-12}, "in_HSE06": {"coupling_eV_per_u½Å": 0.018, "coupling_taken_at": "v_In(0)", "Sommerfeld_factor_at_300_K": 3.6, "coefficient_at_300_K_cm³_per_s": 1.8e-05, "cross_section_cm²": {"150 K": 7.3e-13, "450 K": 9.2e-13}, "its_activation_energy_near_300_K_eV": 0.0}}, "agreement_between_methods": {"the_level_lies": {"in the gap's lower half": "HSE06, DD-r²SCAN and HISS"}, "the_lower_barrier_on_the_curves_is": {"neither, within 0.05 eV or both too high": "HSE06, DD-r²SCAN and HISS"}, "the_electron's_capture_is": {"inverted": "HSE06, DD-r²SCAN and HISS"}, "the_hole's_capture_is": {"not inverted": "HSE06, DD-r²SCAN and HISS"}, "range_of_λ_among_the_hybrids_as_percent_of_its_mean": 44}, "atoms_in_HSE06": {"orbital_that_takes_the_carrier": "By Löwdin's projections at x = 0.5 and one k-point, which can make like atoms differ, it has 28% on As2 (mostly p), 22% on As1 (mostly p) and 5% on In2 (mostly p), and 13% on the half of the atoms that is furthest from the defect.", "bonds_and_near_distances_that_change_most_Å_from_0_to_-1": ["As2–As1 2.868 → 3.586", "In2–As1 2.891 → 2.639", "In1–As2 2.847 → 2.642", "As2–As3 3.889 → 4.031", "As4–As2 3.891 → 4.031", "Ga1–As1 2.530 → 2.466", "Ga2–As1 2.529 → 2.466", "As6–In1 2.717 → 2.656", "Ga1–As5 2.456 → 2.505"], "shortest_distances_between_a_vacancy's_neighbours_Å": ["As–As 2.87 → 3.59 (4.15 in the perfect crystal)", "As–As 3.53 → 3.47 (4.15 in the perfect crystal)", "As–As 3.85 → 3.82 (4.34 in the perfect crystal)", "As–As 3.85 → 3.82 (4.34 in the perfect crystal)", "As–As 3.89 → 4.03 (4.34 in the perfect crystal)", "As–As 3.89 → 4.03 (4.34 in the perfect crystal)"], "columns": "atom | place at x = 0, in Å from the defect's middle | move to x = 1, in Å | moments at x = 0 and 1, in μB | Bader charges likewise", "nearest_atoms": ["As1 | 0.00 1.42 1.57 | 0.00 0.24 -0.12 | 0.00 0.08 | -0.54 -0.65", "As2 | 0.00 -1.45 1.62 | 0.00 -0.47 -0.03 | 0.01 0.50 | -0.53 -0.57", "As3 | 1.76 -0.01 -1.54 | -0.03 0.00 0.03 | 0.26 0.28 | -0.64 -0.61", "As4 | -1.77 -0.01 -1.54 | 0.03 0.00 0.03 | 0.26 0.28 | -0.63 -0.61", "In1 | 0.00 -3.77 -0.02 | 0.00 -0.24 0.01 | 0.00 0.03 | 0.83 0.82", "In2 | 0.00 3.82 -0.05 | 0.00 0.10 0.13 | 0.00 0.03 | 0.83 0.81", "Ga1 | 2.04 1.95 2.98 | -0.09 0.12 -0.07 | 0.00 0.00 | 0.79 0.78", "Ga2 | -2.04 1.95 2.98 | 0.09 0.12 -0.07 | 0.00 0.00 | 0.79 0.78", "As5 | 2.14 0.01 4.48 | -0.05 0.02 -0.13 | 0.00 0.00 | -0.83 -0.83", "As6 | 0.00 -5.99 1.54 | 0.00 -0.15 0.03 | 0.00 0.04 | -0.81 -0.82"]}, "curves_in_HSE06": {"columns": "x | Q in u½Å | the cell's energy in eV above its own minimum, of v_In(0) | of v_In(-1). Brackets mark a point that the curve leaves out, as one charge's electrons are changing their state there or before it, and a dash one that wasn't obtained.", "points": ["-1.24 | -9.40 | 2.709 | –", "-1.05 | -7.95 | 1.491 | (2.546)", "-0.81 | -6.12 | 0.647 | 1.616", "-0.64 | -4.82 | 0.323 | 1.195", "0.00 | 0.00 | 0.000 | 0.371", "0.25 | 1.89 | 0.015 | 0.204", "0.50 | 3.79 | 0.038 | 0.092", "0.75 | 5.68 | 0.046 | 0.025", "1.00 | 7.57 | 0.049 | 0.000", "1.62 | 12.26 | 0.278 | 0.213", "2.00 | 15.14 | 0.702 | 0.639", "2.41 | 18.23 | 1.488 | 1.430", "2.81 | 21.30 | (2.683) | 2.633"]}, "host_crystal": {"primitive_cell_Å": ["4.1530 0.0000 0.0000", "0.0000 4.1530 0.0000", "0.0000 0.0000 5.9224"], "supercell_matrix": [[3, -3, 0], [3, 3, 0], [0, 0, 3]], "nearest_image_Å": 17.6, "means_over_directions_in_HSE06": {"optical_permittivity": 11.64, "static_permittivity": 14.2, "mean_longitudinal_optical_phonon_meV": 32}, "masses_of_one_band_and_valley_in_HSE06": {"electron": {"density_of_states": 0.037, "harmonic_mean": 0.037}, "hole": {"density_of_states": 0.45, "harmonic_mean": 0.088}}}, "notes_on_the_results": {"notes_with_values_in_HSE06_unless_they_name_another_method": ["At the other charge's structure v_In(0) has a lower electronic state than the one whose values are given: by 0.07 eV in HSE06 (net spin 1 μB).", "In DD-r²SCAN and HISS an atom ended over 0.25 Å from its start, so the values are for another structure than HSE06's.", "In DD-r²SCAN v_In(-1) changes its electronic state on the way to the conduction band, probably as its remaining hole hops to the carrier's atom. Its curve is extended from before that change.", "In HISS an atom moves by over 0.6 Å, so one straight vibration describes the change only roughly.", "In r²SCAN a carrier spread over the cell on relaxing, so there are no values.", "In this host bonds that should be equal can come out slightly unequal. "]}, "run_times": ["HSE06 relaxation and search for lower electronic states in our DFT code, 3 runs (215 atoms): 37 to 55 s each on one H200.", "HSE06 in our DFT code: both charges' relaxations, the points of both curves, and the searches for lower electronic states (215 atoms): 426 s on one H200.", "HSE06 relaxation of the perfect supercell, and band edges in the primitive cell, in our DFT code (216 atoms): 19 s on one H200.", "HSE06 electron–phonon couplings with the band edges in our DFT code (215 atoms): 131 s on one H200.", "DD-r²SCAN in our DFT code: both charges' relaxations, the points of both curves, and the searches for lower electronic states (215 atoms): 633 s on one H200.", "DD-r²SCAN relaxation of the perfect supercell, and band edges in the primitive cell, in our DFT code (216 atoms): 24 s on one H200.", "HISS in our DFT code: both charges' relaxations, the points of both curves, and the searches for lower electronic states (215 atoms): 632 s on one H200.", "HISS relaxation of the perfect supercell, and band edges in the primitive cell, in our DFT code (216 atoms): 28 s on one H200.", "r²SCAN in our DFT code: both charges' relaxations, the points of both curves, and the searches for lower electronic states (215 atoms): 2,504 s on 32 vCPUs (Intel Xeon).", "r²SCAN relaxation of the perfect supercell, and band edges in the primitive cell, in our DFT code (216 atoms): 65 s on 32 vCPUs (AMD EPYC)."]}